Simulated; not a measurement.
{"reaction": "[CeF₄(H₂O)₄] + e⁻ ⇌ [CeF₄(H₂O)₃]⁻ + H₂O", "what": "Reduction of Ce(IV) with 4 × fluoride, at a net charge of 0, to Ce(III), with no proton", "ligand": {"name": "fluoride", "as_a_neutral_molecule": "HF", "SMILES_without_its_movable_protons,_and_with_its_donors_numbered": "[F-:1]"}, "about": "An equilibrium in water at 25 °C and infinite dilution, of the sort that decides what wet etches, cleans and polishes dissolve and keep in solution. A complex here has one central atom, and is given in its lowest form found, with whatever number of bound waters that has. Ions and ligands are crossed to fill series, so many of these species would really precipitate, polymerise or react further, or form too slowly to be seen, and none of that is considered.", "series": ["Reduction of M(IV) with 4 × fluoride, at a net charge of 0, to M(III), with no proton", "Reduction of Ce(IV) with 4 × L, at a net charge of 0, to Ce(III), with no proton", "Reduction of Ce(IV) with n × fluoride, at a net charge of +4 − n, to Ce(III), with no proton", "Reduction of Ce(IV) with 4 × fluoride, at a net charge of q, to Ce(III), with no proton"], "method": {"solvent": "There are two models of the water, both inside a continuum. The fuller one gives each solute 12 explicit outer waters, beyond any that are bound to its centre. The other has no outer waters. The continuum has no hydrogen bonds, and hydrates small or highly charged ions too weakly, so without outer waters a reaction that neutralises charge is often too favourable by many powers of ten.", "structures": "The learned potential OrbMol-v2, with a cheap continuum and corrections from DFT, searched the number of bound waters, the donors, the protons' places, the shape and the conformation. The lowest forms were then relaxed in B3LYP-D4 by PySCF, in C-PCM water with SMD's radii, with def2-SVP on H to F, def2-TZVP on heavier atoms (less the main groups' f functions), and diffuse functions on N, chalcogens and halogens. They were ranked by their free energy in ωB97M-V, the main method, less 8 kJ/mol for each bound water, which is our estimate of its gain from outer waters. The lowest was given outer waters, as were any close second and any likely form with one or two more bound waters, which may last only among outer ones. The lowest of those was then taken, by that method and the potential's vibrations, or by DFT's own where those were in doubt. It's used in every method. The model with no outer waters uses the form from which that cluster was begun, which needn't be its own lowest. Except under its clusters, a species is described below as it is with no outer waters.", "outer_waters": "The learned potential searched about 250 arrangements of the outer waters on that form, and B3LYP-D4 relaxed the whole of the likeliest cluster in which the solute keeps its protons and ligands. Its vibrations are from one-sided differences of DFT's forces, less the potential's estimate of their anharmonic error. A solute X has the chemical potential of X(H₂O)₁₂, less that of (H₂O)₁₂ at a twelfth of the liquid's concentration. One minimum so stands for the liquid's many arrangements. Bound waters may come off as it relaxes, which leaves more than 12 outer ones, and those further ones are subtracted at water's own chemical potential. The solute's conformation isn't searched again among the waters, so it may keep an inner hydrogen bond that they would really open. A free ligand, or an ion with only water's ligands, usually has the mean of two or three independent searches. Any CCSD(T) value with outer waters is ωB97M-V's, plus what CCSD(T) changes in the reaction without them, in which each proton is for this counted as H₃O⁺ less H₂O. There is none if a species has another form among the waters.", "free_energies": "All methods share the terms for nuclear motion: a rigid rotor with B3LYP-D4's unscaled harmonic vibrations, from differences of its forces, with Grimme's free-rotor entropy for modes under about 100 cm⁻¹. Small imaginary wavenumbers, which waters' nearly free turns often give, count as real. The terms include the spin's multiplicity and the symmetry number, which for a complex and its clusters is that of its donors on the nearest ideal polyhedron, halved if it's chiral and its ligand isn't. A linear complex has the whole molecule's, if that is larger. Other forms, conformers and orbital degeneracy aren't counted. Solutes are at 1 mol/L, and water is the pure liquid.", "stand_ins": "So it searched again, with a closed-shell element standing in for the centre, for the forms and outer waters of [CeF₄(H₂O)₄], and for the forms and outer waters of [CeF₄(H₂O)₃]⁻. DFT relaxed both results with the real element, and the second was taken if it was clearly lower or a new form.", "energies": "Final energies are single points by PySCF, in the def2-TZVPD basis with density fitting, in SMD's continuum of water at 25 °C, with SMD18's radii for Br and I and at least 2 Å for each metal. Elements past Kr have def2's scalar-relativistic core potentials, and there is no other relativity, no spin–orbit coupling and no counterpoise correction. The second continuum is C-PCM, with 1.2 times the van der Waals radii (1.32 Å for H, and at least 2.4 Å for metals) and no surface tensions. The values in a vacuum are on the same structures. There most ions with two or more negative charges don't bind their last electrons, which only the basis holds in. Ce has def2-TZVP, with no diffuse functions. Open shells are unrestricted. Several fillings of the centre's open shell were tried where its levels lie close. ", "water": "With outer waters, a water molecule's chemical potential is the step from (H₂O)₁₂ to (H₂O)₁₃, by the means of about 16 searches of each. Without them, it's that of one molecule in the continuum, at 55.34 mol/L.", "protons": "With outer waters, the proton's chemical potential is calculated, as the step from (H₂O)₁₂ to H⁺(H₂O)₁₂. Without them it isn't calculated: its hydration free energy is −1112.5 kJ/mol, which Tissandier and colleagues derived from measurements (as given by Kelly, Cramer and Truhlar, J. Phys. Chem. B 111, 408).", "electrons": "The electron is at the standard hydrogen electrode, with H₂ gas at 1 bar calculated in the same method.", "properties": "Charges, spins and Wiberg's bond orders are of ωB97M-V's orbitals in SMD, in intrinsic atomic orbitals that are built on the free atoms' Hartree–Fock orbitals. The frontier levels are that calculation's too, where the lowest empty one is often a diffuse state, and the dipole is about the centre of mass.", "tests": "Of 464 species that were searched again with twice the starts, 13 came out over 14 kJ/mol lower with outer waters, which is 2.5 powers of ten in a constant, and 13 as much higher. The largest fall was 25 kJ/mol. Of 925 searches of outer waters on ions that had several, 1 ended over 25 kJ/mol above their middle one, or the lower of two. Such a stray is left out, but wouldn't be noticed in a complex with a ligand, which nearly always has only one. In 189 reactions with no outer waters, ωB97M-V/def2-QZVPPD was 2.9 kJ/mol from the main method on average (4.2% of their free energies' mean size). In 189 reactions with no outer waters, ωB97M-V by Psi4 was 0.9 kJ/mol from the main method on average (1.3% of their free energies' mean size).", "runs": "The runs below include those on rival forms, whose warnings needn't apply to the forms that are used."}, "results": [{"model": "with 12 outer waters", "equation": "[CeF₄(H₂O)₄] + e⁻ ⇌ [CeF₄(H₂O)₃]⁻ + H₂O", "known_error": "Against 76 potentials that were measured, or follow from measured constants, ωB97M-V's values with 12 outer waters were 0.20 V off on average (34% of their mean size), with a mean error of +0.12. The other methods' average misses were: PBE0-D3(BJ) 0.19, r²SCAN-D4 0.31, CCSD(T) 0.08 (on 12). Between like-charged cases that differ only in the ion or the ligand, the 104 changes were off by 35% of their measured mean size, and 96% of the 83 of 0.2 V or more had the right sign. Within one oxidation state, the 46 changes were off by 14% of their measured mean size, and 100% of the 35 of 0.2 V or more had the right sign. The check of ωB97M-V, whose marks were 0.3 V, 50% and 85%, was passed. For the 5 with this case's charges, the mean error was +0.05, with a standard deviation of 0.33. For the 3 with this ion, the mean error was +0.38. Too few have this ligand to give an error for those.", "scatter": "Independent searches of one solute's outer waters scatter by about 6 kJ/mol, which here is a standard deviation of about 0.08 in the value.", "standard potential against the hydrogen electrode, in V": {"ωB97M-V": 0.92, "PBE0-D3(BJ)": 1.1, "r²SCAN-D4": 0.08}, "agreement": "The 3 methods agree in sign, and span 1.02, or 111% of ωB97M-V's value. They share the structures and the model of the water, whose errors aren't in that spread."}, {"model": "with no outer waters", "equation": "[CeF₄(H₂O)₄] + e⁻ ⇌ [CeF₄(H₂O)₃]⁻ + H₂O", "known_error": "Against 76 potentials that were measured, or follow from measured constants, ωB97M-V's values with no outer waters were 0.47 V off on average (83% of their mean size), with a mean error of +0.43. The other methods' average misses were: PBE0-D3(BJ) 0.36, r²SCAN-D4 0.27, LC-ωPBE-D3(BJ) 0.44, CCSD(T) 0.29 (on 12). Between like-charged cases that differ only in the ion or the ligand, the 104 changes were off by 29% of their measured mean size, and 99% of the 83 of 0.2 V or more had the right sign. Within one oxidation state, the 46 changes were off by 18% of their measured mean size, and 100% of the 35 of 0.2 V or more had the right sign. The check of ωB97M-V, whose marks were 0.3 V, 50% and 85%, was missed. For the 5 with this case's charges, the mean error was +0.32, with a standard deviation of 0.23. For the 3 with this ion, the mean error was +0.79. Too few have this ligand to give an error for those.", "standard potential against the hydrogen electrode, in V": {"ωB97M-V": 0.6, "PBE0-D3(BJ)": 0.56, "r²SCAN-D4": -0.41, "LC-ωPBE-D3(BJ)": 0.92}, "agreement": "The 4 methods differ in sign, and span 1.33, or 222% of ωB97M-V's value. They share the structures and the model of the water, whose errors aren't in that spread.", "in_another_continuum": {"ωB97M-V in C-PCM": 0.46}}], "free_energy's_parts_kJ_per_mol, with H₂ as the reductant": {"ωB97M-V energy in a vacuum": 1286.3, "ωB97M-V SMD solvation": -172.3, "the protons' cited hydration": -1112.5, "B3LYP-D4 nuclear motion, with spin and symmetry": -59.5, "total with no outer waters": -58.0, "ωB97M-V change to the model with outer waters": -31.2, "total with 12 outer waters": -89.2}, "species": [{"species": "[CeF₄(H₂O)₄]", "spin": "singlet", "coordination_number": 8, "shape": "dodecahedral", "bonds_to_the_centre": [{"donor": "F", "B3LYP-D4_lengths_Å": [2.135, 2.135, 2.138, 2.14], "ωB97M-V_bond_orders": [0.86, 0.86, 0.86, 0.85]}, {"donor": "H₂O", "B3LYP-D4_lengths_Å": [2.613, 2.617, 2.618, 2.635], "ωB97M-V_bond_orders": [0.28, 0.28, 0.28, 0.27]}], "ωB97M-V_charges_e": {"Ce": 1.35, "F, on average": -0.49, "H₂O, on average": 0.16}, "most_positive_proton": {"on": "O", "ωB97M-V_charge_e": 0.427, "B3LYP-D4_bond_length_Å": 0.971}, "ωB97M-V_levels_eV": {"highest filled": -11.974, "lowest empty": -1.209}, "ωB97M-V_dipole_D": 5.56, "ωB97M-V_SMD_solvation_energy_kJ_per_mol": -171.0, "B3LYP-D4_zero_point_energy_kJ_per_mol": 265.2, "symmetry_number": 4, "searched": {"relaxations by the learned potential": 528, "constitutions ranked by DFT": 29, "forms that DFT began to relax": 18}, "other_forms": [{"form": "[CeF₄(H₂O)₃]", "spin": "singlet", "shape": "pentagonal bipyramidal", "donors": {"F": 4, "H₂O": 3}, "free_energy_above_it_with_no_outer_waters_kJ_per_mol": {"ωB97M-V": -3.6, "PBE0-D3(BJ)": -10.4, "r²SCAN-D4": -2.3, "LC-ωPBE-D3(BJ)": -12.2}}, {"form": "[CeF₄(H₂O)₂]", "spin": "singlet", "shape": "octahedral", "donors": {"F": 4, "H₂O": 2}, "free_energy_above_it_with_no_outer_waters_kJ_per_mol": {"ωB97M-V": -8.4, "PBE0-D3(BJ)": -21.2, "r²SCAN-D4": -4.9, "LC-ωPBE-D3(BJ)": -25.4}}], "B3LYP-D4_harmonic_wavenumbers_cm⁻¹": "50 60 71 79 89 100 102 110 114 130 133 143 147 151 161 166 181 190 194 213 216 320 342 352 372 387 410 412 452 457 461 466 477 1564 1568 1570 1573 3747 3757 3759 3760 3828 3835 3837 3839", "B3LYP-D4_atoms_Å": "Ce 0.000 0.000 0.000; F -1.895 0.118 -0.982; F 0.880 1.235 -1.503; F -0.238 -2.041 0.595; F 1.144 0.755 1.637; O 0.347 -1.496 -2.141; O -1.657 -0.126 2.022; O 2.433 -0.938 -0.237; O -0.939 2.378 0.539; H -0.905 2.634 1.474; H 2.738 -1.426 0.545; H 0.217 -1.023 -2.979; H -2.219 -0.916 1.982; H 2.417 -1.591 -0.956; H -2.273 0.623 2.071; H -1.868 2.489 0.279; H -0.250 -2.260 -2.186", "forms_compared_with_outer_waters": {"about": "Each is from its own search, and as DFT left it. Their free energies are by ωB97M-V and the learned potential's vibrations, and are unsure by about 10 kJ/mol. ", "forms": [{"form": "[CeF₄(H₂O)₄]", "spin": "singlet", "shape": "dodecahedral", "donors": {"F": 4, "H₂O": 4}, "free_energy_kJ_per_mol": 0}, {"form": "[CeF₄(H₂O)₂]", "spin": "singlet", "shape": "octahedral", "donors": {"F": 4, "H₂O": 2}, "free_energy_kJ_per_mol": 36}]}, "its_clusters_with_outer_waters": [{"hydrogen_bonds_given_to_the_outer_waters": 7, "hydrogen_bonds_taken_from_them": 7, "ωB97M-V_charge_on_them_e": 0.14, "B3LYP-D4_bonds_to_the_centre_Å": {"F": [2.115, 2.155, 2.168, 2.26], "H₂O": [2.513, 2.558, 2.576, 2.61]}, "ωB97M-V_chemical_potential_less_that_with_no_outer_waters_kJ_per_mol": -8.9}], "the_first_cluster's_B3LYP-D4_atoms_Å": "Ce 0.000 0.000 0.000; F -1.482 0.194 -1.695; F 1.570 1.157 -0.915; F -0.559 -2.000 0.402; F 0.466 0.841 1.943; O 0.909 -1.418 -1.949; O -2.232 0.080 1.152; O 2.092 -1.114 0.960; O -0.775 2.488 -0.142; H -0.281 3.005 0.541; H 2.557 -1.740 0.346; H 1.228 -0.817 -2.665; H -2.841 -0.671 0.925; H 2.763 -0.481 1.258; H -2.747 0.901 0.988; H -1.732 2.594 0.082; H 0.266 -2.047 -2.378; O -2.426 3.069 -4.116; H -1.725 3.471 -3.548; H -2.005 2.232 -4.406; O 3.009 -2.832 -0.921; H 2.304 -2.393 -1.457; H 3.843 -2.596 -1.354; O -1.000 0.652 -4.333; H -1.216 0.397 -3.409; H -1.240 -0.116 -4.874; O -5.032 -0.513 -3.454; H -4.659 0.322 -3.079; H -4.931 -0.427 -4.414; O -3.073 -1.954 -2.147; H -3.797 -1.573 -2.700; H -2.493 -1.182 -1.965; O 0.675 3.529 1.943; H 1.564 3.830 1.701; H 0.772 2.571 2.135; O -3.859 -1.988 0.482; H -4.798 -1.756 0.545; H -3.672 -2.054 -0.488; O -3.773 1.613 -2.200; H -3.418 2.240 -2.880; H -2.985 1.076 -1.973; O -3.449 2.440 0.364; H -3.999 3.139 0.748; H -3.765 2.288 -0.562; O -0.358 3.919 -2.472; H 0.455 3.575 -2.873; H -0.480 3.383 -1.651; O -0.807 -3.184 -3.066; H -1.708 -2.833 -2.859; H -0.754 -3.199 -4.034; O 1.714 0.625 -3.634; H 1.718 1.088 -2.774; H 0.802 0.745 -3.982"}, {"species": "[CeF₄(H₂O)₃]⁻", "spin": "doublet", "spins_tried": ["doublet"], "ωB97M-V_⟨S²⟩": 0.751, "coordination_number": 7, "shape": "distorted capped trigonal prismatic", "opposite_each_other": ["H₂O and H₂O"], "bonds_to_the_centre": [{"donor": "F", "B3LYP-D4_lengths_Å": [2.248, 2.289, 2.293, 2.307], "ωB97M-V_bond_orders": [0.64, 0.56, 0.56, 0.53]}, {"donor": "H₂O", "B3LYP-D4_lengths_Å": [2.784, 2.787, 2.942], "ωB97M-V_bond_orders": [0.18, 0.19, 0.14]}], "ωB97M-V_charges_e": {"Ce": 1.41, "F, on average": -0.64, "H₂O, on average": 0.05}, "ωB97M-V_spin_on_the_centre": 1.0, "most_positive_proton": {"on": "O", "ωB97M-V_charge_e": 0.417, "B3LYP-D4_bond_length_Å": 0.97}, "ωB97M-V_levels_eV": {"highest filled": -7.814, "lowest empty": 0.503}, "ωB97M-V_dipole_D": 2.66, "ωB97M-V_SMD_solvation_energy_kJ_per_mol": -312.5, "B3LYP-D4_zero_point_energy_kJ_per_mol": 198.3, "symmetry_number": 0.5, "searched": {"relaxations by the learned potential": 699, "constitutions ranked by DFT": 39, "forms that DFT began to relax": 23}, "other_forms": [{"form": "[CeF₄(H₂O)₂]⁻", "spin": "doublet", "shape": "octahedral", "donors": {"F": 4, "H₂O": 2}, "free_energy_above_it_with_no_outer_waters_kJ_per_mol": {"ωB97M-V": -9.6, "PBE0-D3(BJ)": -13.3, "r²SCAN-D4": -7.5, "LC-ωPBE-D3(BJ)": -15.4}}, {"form": "[CeF₄(H₂O)]⁻", "spin": "doublet", "shape": "trigonal bipyramidal", "donors": {"F": 4, "H₂O": 1}, "free_energy_above_it_with_no_outer_waters_kJ_per_mol": {"ωB97M-V": -16.4, "PBE0-D3(BJ)": -22.5, "r²SCAN-D4": -9.8, "LC-ωPBE-D3(BJ)": -27.8}}], "B3LYP-D4_harmonic_wavenumbers_cm⁻¹": "11i 31 43 53 67 70 71 80 82 86 97 160 178 190 244 256 261 314 317 320 326 337 361 376 590 598 714 1564 1570 1586 3511 3609 3622 3816 3817 3820", "B3LYP-D4_atoms_Å": "Ce 0.000 0.000 0.000; F -0.533 -1.464 -1.677; F 2.220 0.520 -0.242; F -1.035 -0.908 1.776; F -0.611 2.150 0.573; O -0.272 1.055 -2.562; O 1.865 -1.938 0.729; O -2.738 0.969 -0.468; H -3.337 0.632 0.215; H 1.961 -2.057 1.687; H -0.397 0.108 -2.775; H 0.583 1.289 -2.955; H -2.223 1.679 -0.024; H 2.478 -1.211 0.499", "forms_compared_with_outer_waters": {"about": "Each is from its own search, and as DFT left it. Their free energies are by ωB97M-V and the learned potential's vibrations, and are unsure by about 10 kJ/mol. ", "forms": [{"form": "[CeF₄(H₂O)₃]⁻", "spin": "doublet", "shape": "capped trigonal prismatic", "donors": {"F": 4, "H₂O": 3}, "free_energy_kJ_per_mol": 0}, {"form": "[CeF₄(H₂O)₄]⁻", "spin": "doublet", "shape": "dodecahedral", "donors": {"F": 4, "H₂O": 4}, "free_energy_kJ_per_mol": 9}, {"form": "[CeF₄(H₂O)₂]⁻", "spin": "doublet", "shape": "octahedral", "donors": {"F": 4, "H₂O": 2}, "free_energy_kJ_per_mol": 12}]}, "its_clusters_with_outer_waters": [{"hydrogen_bonds_given_to_the_outer_waters": 5, "hydrogen_bonds_taken_from_them": 8, "ωB97M-V_charge_on_them_e": -0.24, "B3LYP-D4_bonds_to_the_centre_Å": {"F": [2.3, 2.302, 2.342, 2.366], "H₂O": [2.599, 2.68, 2.696]}, "ωB97M-V_chemical_potential_less_that_with_no_outer_waters_kJ_per_mol": -56.2}], "the_first_cluster's_B3LYP-D4_atoms_Å": "Ce 0.000 0.000 0.000; F -0.773 -1.627 -1.430; F 1.918 -0.171 -1.333; F -1.006 -1.191 1.693; F 0.388 2.056 1.105; O -0.508 1.631 -2.065; O 1.974 -0.693 1.542; O -2.509 0.952 0.255; H -2.885 0.932 1.148; H 1.784 -0.493 2.491; H -1.293 2.181 -1.856; H 0.226 2.292 -2.149; H -2.600 1.881 -0.068; H 2.775 -0.152 1.343; O -0.081 4.400 -0.013; H 0.490 4.290 -0.803; H 0.086 3.561 0.486; O 4.116 1.088 1.219; H 4.051 1.444 0.307; H 3.607 1.719 1.775; O -1.267 0.165 3.901; H -1.230 -0.346 3.047; H -1.591 1.045 3.654; O 2.311 2.508 2.796; H 1.553 2.417 2.157; H 2.320 3.435 3.076; O 1.501 0.183 4.138; H 1.799 1.074 3.851; H 0.516 0.235 4.135; O 3.515 1.889 -1.424; H 2.912 1.101 -1.375; H 3.992 1.754 -2.276; O 4.389 1.242 -4.002; H 3.572 0.688 -4.103; H 4.280 1.970 -4.632; O 2.186 -0.389 -3.968; H 1.320 -0.063 -4.304; H 2.075 -0.371 -2.987; O -0.403 0.497 -4.569; H -0.491 1.215 -5.213; H -0.527 0.927 -3.688; O 1.483 3.518 -2.168; H 1.686 3.911 -3.029; H 2.292 3.005 -1.902; O -3.294 -0.832 -1.829; H -2.388 -1.222 -1.790; H -3.251 -0.172 -1.109; O -2.390 3.365 -0.955; H -1.624 3.900 -0.612; H -3.058 3.989 -1.275"}], "run_times": ["a search by a learned potential (OrbMol-v2, with a cheap continuum), with single points by B3LYP-D4 in C-PCM water in PySCF, 3 runs (3 to 17 atoms): 18 to 336 s each on 8 vCPUs (AMD EPYC).", "relaxation of the likeliest forms by B3LYP-D4 in C-PCM water, in PySCF, 2 runs (17 to 20 atoms): 1,037 to 1,436 s each on 8 vCPUs (AMD EPYC, Intel Xeon).", "a search by a learned potential (OrbMol-v2, with a cheap continuum), with single points and forces by B3LYP-D4 in C-PCM water in PySCF, 2 runs (20 atoms): 423 to 714 s each on 8 vCPUs (AMD EPYC, Intel Xeon).", "a search by a learned potential (OrbMol-v2, with a cheap continuum and a closed-shell stand-in for the centre), with single points and forces by B3LYP-D4 in C-PCM water in PySCF, 2 runs (20 atoms): 584 to 1,226 s each on 8 vCPUs (AMD EPYC).", "relaxation of the likeliest forms by B3LYP-D4 in C-PCM water, in PySCF (3 atoms): 17 s on 4 vCPUs (AMD EPYC).", "vibrations by B3LYP-D4 in C-PCM water, in PySCF, 2 runs (2 to 3 atoms): 5 to 7 s each on 4 vCPUs (AMD EPYC).", "def2-TZVPD single points in PySCF, in four functionals in SMD water, and in ωB97M-V also in C-PCM and a vacuum, 13 runs (2 to 17 atoms): 5 to 593 s each on 4 vCPUs (AMD EPYC, Intel Xeon).", "vibrations by B3LYP-D4 in C-PCM water, in PySCF, 6 runs (8 to 17 atoms): 128 to 537 s each on 16 vCPUs (AMD EPYC, Intel Xeon).", "a search for forms with more bound waters by a learned potential (OrbMol-v2, with a cheap continuum), with single points by B3LYP-D4 in C-PCM water in PySCF, 2 runs (17 to 20 atoms): 99 to 188 s each on 8 vCPUs (AMD EPYC, Intel Xeon).", "a search of outer waters by a learned potential (OrbMol-v2, with a cheap continuum), 6 runs (44 to 53 atoms): 737 to 994 s each on 32 vCPUs (AMD EPYC).", "relaxation with outer waters by B3LYP-D4 in C-PCM water, in PySCF, 10 runs (44 to 53 atoms): 747 to 3,243 s each on 16 vCPUs (AMD EPYC, Intel Xeon).", "a search of outer waters by a learned potential (OrbMol-v2, with a cheap continuum), with a closed-shell stand-in for the centre, 6 runs (44 to 53 atoms): 677 to 1,320 s each on 32 vCPUs (AMD EPYC, Intel Xeon).", "def2-TZVPD single points in PySCF, in three functionals in SMD water, 2 runs (53 atoms): 1,040 to 1,055 s each on 32 vCPUs (AMD EPYC, Intel Xeon).", "def2-TZVPD single points in PySCF, in three functionals in SMD water, 4 runs (44 to 50 atoms): 1,239 to 1,789 s each on 16 vCPUs (AMD EPYC).", "vibrations with outer waters by B3LYP-D4 in C-PCM water, in PySCF, 6 runs (50 to 53 atoms): 1,606 to 2,491 s each on 32 vCPUs (AMD EPYC, Intel Xeon).", "relaxation of the likeliest forms by B3LYP-D4 in C-PCM water, in PySCF, 4 runs (17 to 20 atoms): 292 to 1,556 s each on 16 vCPUs (AMD EPYC).", "a search by a learned potential (OrbMol-v2, with a cheap continuum and a closed-shell stand-in for the centre), with single points by B3LYP-D4 in C-PCM water in PySCF (17 atoms): 470 s on 8 vCPUs (AMD EPYC).", "relaxation with outer waters by B3LYP-D4 in C-PCM water, in PySCF, 2 runs (53 atoms): 1,159 to 1,299 s each on 32 vCPUs (AMD EPYC, Intel Xeon).", "relaxation by B3LYP-D4 in C-PCM water, in PySCF (2 atoms): 17 s on 4 vCPUs (AMD EPYC)."]}